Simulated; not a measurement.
{"material": "amorphous Sn₆₇Zn₁₇In₁₆ oxide", "family": "amorphous oxide semiconductors", "design": {"base": "Sn", "second": "In", "second_percent": 16, "third": "Zn", "third_percent": 17, "fourth": null, "fourth_percent": 0}, "nominal_atomic_percent": {"In": 5.82, "O": 63.64, "Sn": 24.36, "Zn": 6.18}, "method": "One cell of this glass, which learned potentials quenched from the melt and DFT then relaxed. One cell's values scatter about the glass's. Springs kept the hot anions from pairing. So fast a quench leaves more disorder than a real glass has, and the composition may really crystallise or unmix. VASP then calculated the cells in r²SCAN+rVV10 at one k-point, without spin. A cell counts as relaxed if no force is over 0.15 eV/Å. A learned potential proposes how the ions follow a strain or a field, and directions in which it slides are pinned. That can leave one cell's modulus a fifth too high. The moduli are Voigt's averages, an upper bound. Neighbours are counted within 1.32 times the cation's usual distance to its three nearest anions, and their means are over the cations. The mean bond length averages each kind of bond's median. The formation energy is from the elements' crystals and molecules, whose runs had their own cutoff and k-meshes, with no correction. The electrons' responses are plain r²SCAN's. ε∞ is from our DFT code, by perturbation theory on a 3×3×3 mesh, with the cells as VASP had relaxed them. The ions' part of κ is VASP's, with Born charges from a finite field at one k-point. The spectrum is VASP's, of independent electrons on a 3×3×3 mesh, with the empty bands raised by HSE06's shift. Tauc's line is fitted where α is 30,000 to 200,000 per cm, and no gap is given where it ends well below the cells' lowest transitions. The index is at 633 nm, from our DFT code's ε∞, with that spectrum's dispersion.", "check_against_measurements": {"summary": "Against measurements on dense films and bulk glasses of oxides and oxynitrides, this method's mean error, and its root-mean-square error in a change, were: density 1% low and 5% (45 cases); Young's modulus 18% low and 21% (29 cases); index 1% high and 3% (34 cases); dielectric constant κ 3% low and 37% (76 cases); Tauc gap 13% low and 23% (31 cases, and 1 with no value). Over amorphous materials of all sorts, they were 1% high and 2% for 50 bond lengths, and 1% high and 13% for 53 coordination numbers. No formation energy or thermal conductivity was compared. Those cases had ε∞ from VASP's finite field at one k-point, so the index and κ with our DFT code's ε∞ haven't been compared with measurements.", "properties": {"density": {"bar": "met", "least_change_taken_as_resolved": "12%"}, "Young's modulus": {"bar": "missed, with an error in a change of 21% (23% among films), against a bar of 11% and 64% for predicting no change", "least_change_taken_as_resolved": "26%"}, "refractive index": {"bar": "missed, with an error in a change of 4.1% among films, against a bar of 3.5% and 19% for predicting no change", "least_change_taken_as_resolved": "7%"}, "dielectric constant κ": {"bar": "missed, with an error in a change of 37% (45% among films), against a bar of 15% and 90% for predicting no change", "least_change_taken_as_resolved": "57%"}, "mean bond length": {"bar": "missed, with an error in a change of 2.7% among films, against a bar of 2% and 22% for predicting no change", "least_change_taken_as_resolved": "4%"}, "mean coordination number": {"bar": "missed, with an error in a change of 13% (15% among films), against a bar of 10% and 69% for predicting no change", "least_change_taken_as_resolved": "17%"}}}, "atoms_in_the_cell": {"In": 6, "O": 65, "Sn": 25, "Zn": 6}, "density_g_per_cm3": 6.426, "youngs_modulus_gpa": 115.153, "mean_coordination": 5.622, "mean_bond_length_angstrom": 2.079, "formation_energy_ev_per_atom": -1.721, "static_dielectric_constant": 14.9, "refractive_index": 2.136, "bulk_modulus_gpa": 116.204, "shear_modulus_gpa": 43.134, "electronic_dielectric_constant": 4.306, "hse06_gap_between_levels_at_gamma_ev": 2.259, "failures": [], "structure_from_the_learned_potential": {"cubic_cell_side_angstrom": 10.97, "positions_angstrom": {"In": [[9.914, 8.51, 5.671], [1.456, 3.578, 6.712], [2.551, 10.897, 9.578], [1.853, 7.969, 8.511], [1.318, 9.145, 2.978], [10.277, 1.459, 4.999]], "O": [[5.814, 5.968, 6.187], [6.571, 2.258, 8.429], [3.01, 10.076, 2.12], [8.416, 6.863, 9.224], [8.824, 8.609, 0.713], [0.597, 6.643, 9.871], [9.736, 2.186, 0.906], [0.991, 0.339, 8.182], [6.092, 8.041, 10.597], [1.241, 1.752, 5.777], [3.814, 7.248, 8.478], [10.882, 4.924, 7.216], [2.868, 6.304, 6.069], [2.726, 2.195, 2.825], [6.562, 8.313, 7.79], [5.124, 5.585, 3.62], [10.929, 3.724, 4.965], [3.229, 5.089, 10.183], [5.889, 8.65, 2.747], [1.146, 2.974, 8.919], [3.035, 7.836, 3.449], [0.453, 7.326, 1.455], [0.131, 7.834, 7.43], [3.976, 1.617, 8.878], [0.082, 2.073, 3.033], [1.951, 1.325, 0.144], [8.07, 7.045, 2.739], [2.165, 5.326, 2.557], [0.208, 10.226, 1.509], [8.621, 9.801, 7.286], [7.436, 10.679, 10.103], [3.254, 3.894, 7.754], [1.148, 3.982, 0.45], [4.349, 10.829, 10.843], [10.824, 10.466, 5.923], [10.652, 6.526, 4.717], [6.623, 0.748, 5.6], [2.723, 3.961, 4.718], [10.477, 4.751, 2.437], [5.265, 3.233, 5.743], [8.024, 4.434, 7.005], [9.482, 1.565, 9.418], [4.161, 2.744, 0.542], [5.526, 5.51, 0.895], [8.041, 9.169, 4.755], [8.263, 4.659, 4.202], [5.614, 10.766, 7.919], [3.707, 1.095, 5.88], [7.796, 10.96, 2.238], [9.377, 1.716, 6.896], [9.789, 9.503, 9.476], [1.55, 9.182, 10.169], [6.64, 1.953, 0.227], [9.4, 4.311, 9.4], [5.703, 5.486, 8.83], [8.859, 6.777, 6.619], [10.236, 8.692, 3.445], [5.096, 9.193, 5.552], [3.211, 7.326, 0.452], [7.8, 4.165, 1.437], [2.355, 9.982, 4.649], [8.559, 1.938, 3.948], [5.767, 2.927, 3.13], [2.892, 9.716, 7.699], [4.831, 0.55, 3.245]], "Sn": [[10.678, 3.089, 10.315], [3.581, 0.903, 1.462], [5.932, 3.583, 1.214], [9.577, 5.07, 5.636], [4.265, 9.495, 3.704], [4.218, 5.545, 7.325], [9.039, 3.348, 2.672], [10.183, 6.304, 8.453], [6.905, 9.84, 6.268], [1.928, 10.938, 6.319], [1.233, 3.677, 3.262], [5.78, 0.782, 9.788], [7.145, 6.34, 7.63], [10.785, 8.867, 0.137], [4.751, 6.608, 10.364], [2.935, 3.155, 9.847], [8.442, 2.912, 8.202], [7.775, 8.74, 9.835], [10.004, 0.048, 8.021], [5.32, 1.602, 6.944], [7.93, 9.068, 2.698], [1.824, 5.929, 0.547], [4.104, 2.371, 4.277], [3.297, 6.012, 4.151], [10.014, 6.696, 2.838]], "Zn": [[0.407, 1.097, 1.423], [6.826, 1.074, 3.61], [8.266, 0.857, 0.546], [6.079, 6.714, 2.35], [4.62, 8.871, 7.477], [6.388, 4.57, 4.74]]}}, "structure_relaxed_by_dft": {"cubic_cell_side_angstrom": 10.956, "positions_angstrom": {"In": [[9.889, 8.504, 5.671], [1.459, 3.577, 6.705], [2.557, 10.864, 9.566], [1.853, 7.942, 8.473], [1.305, 9.133, 2.982], [10.266, 1.451, 4.989]], "O": [[5.804, 5.978, 6.168], [6.573, 2.262, 8.427], [2.995, 10.056, 2.098], [8.407, 6.852, 9.21], [8.818, 8.582, 0.714], [0.609, 6.61, 9.867], [9.726, 2.179, 0.912], [0.996, 0.348, 8.183], [6.083, 8.034, 10.586], [1.236, 1.754, 5.774], [3.811, 7.223, 8.471], [10.87, 4.919, 7.202], [2.858, 6.296, 6.077], [2.73, 2.206, 2.815], [6.557, 8.309, 7.782], [5.102, 5.576, 3.608], [10.909, 3.721, 4.941], [3.221, 5.076, 10.171], [5.876, 8.646, 2.737], [1.14, 2.989, 8.91], [3.011, 7.826, 3.462], [0.454, 7.311, 1.457], [0.112, 7.809, 7.429], [3.977, 1.618, 8.865], [0.096, 2.051, 3.033], [1.955, 1.325, 0.13], [8.041, 7.027, 2.737], [2.164, 5.322, 2.556], [0.202, 10.204, 1.496], [8.607, 9.802, 7.273], [7.436, 10.666, 10.083], [3.257, 3.874, 7.749], [1.151, 3.966, 0.475], [4.352, 10.809, 10.832], [10.822, 10.44, 5.921], [10.654, 6.519, 4.694], [6.6, 0.771, 5.599], [2.713, 3.956, 4.717], [10.462, 4.743, 2.419], [5.248, 3.257, 5.759], [8.02, 4.438, 7.002], [9.473, 1.564, 9.412], [4.159, 2.739, 0.544], [5.527, 5.498, 0.884], [8.02, 9.186, 4.75], [8.253, 4.658, 4.19], [5.609, 10.758, 7.909], [3.695, 1.107, 5.88], [7.767, 10.942, 2.224], [9.373, 1.715, 6.887], [9.782, 9.483, 9.462], [1.555, 9.15, 10.139], [6.632, 1.948, 0.235], [9.397, 4.313, 9.396], [5.709, 5.473, 8.819], [8.831, 6.779, 6.576], [10.195, 8.686, 3.438], [5.085, 9.185, 5.539], [3.224, 7.315, 0.477], [7.794, 4.159, 1.421], [2.351, 10.002, 4.629], [8.55, 1.932, 3.944], [5.758, 2.933, 3.133], [2.887, 9.697, 7.678], [4.819, 0.552, 3.243]], "Sn": [[10.669, 3.081, 10.314], [3.583, 0.898, 1.465], [5.924, 3.579, 1.214], [9.568, 5.074, 5.621], [4.251, 9.484, 3.693], [4.225, 5.519, 7.315], [9.025, 3.345, 2.667], [10.172, 6.272, 8.464], [6.884, 9.85, 6.267], [1.928, 10.931, 6.315], [1.232, 3.668, 3.241], [5.779, 0.78, 9.78], [7.137, 6.341, 7.611], [10.781, 8.841, 0.128], [4.745, 6.6, 10.349], [2.927, 3.141, 9.845], [8.442, 2.911, 8.189], [7.767, 8.726, 9.826], [9.997, 0.045, 8.017], [5.299, 1.619, 6.954], [7.924, 9.055, 2.699], [1.831, 5.92, 0.555], [4.1, 2.375, 4.281], [3.282, 6.003, 4.154], [9.989, 6.684, 2.823]], "Zn": [[0.417, 1.086, 1.418], [6.821, 1.069, 3.61], [8.266, 0.848, 0.542], [6.058, 6.713, 2.341], [4.612, 8.842, 7.459], [6.382, 4.574, 4.726]]}}, "run_times": ["melt and quench on the learned potential PET-MAD-S 1.6, 2 runs (102 atoms): 2,024 to 2,833 s each on 16 vCPUs (AMD EPYC, Intel Xeon).", "r²SCAN response to a field in our DFT code, 4 runs (99 to 102 atoms): 26 to 35 s each on one H100."]}